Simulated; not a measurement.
{"formula": "C2H3CuN4S", "space_group": "P2_1/c", "property": "electric field gradients and quadrupole couplings", "method": {"name": "r²SCAN+rVV10", "program": "dft", "known_error": "In our tests on 74 crystals, 83 quadrupole couplings of various elements lay typically 10% from the measured ones, and within 25% four times in five, though small ones can be far off."}, "notes": ["The gradients are for atoms at rest. Vzz is the tensor's principal value of largest size. A coupling is the size of eQVzz/h, for the isotope's tabulated quadrupole moment Q (Stone, IAEA, INDC(NDS)-0833, 2021). A site's number counts its element's sites in the structure's order.", "Our tests had no ²H, and no ¹⁴N in a molecule. Where water or a CH₃, NH₃ or NH₄ group turns, a measured coupling is an average, and can be far smaller.", "The remaining notes are on the crystal's structure and ground state.", "Another structure of this formula may hold other molecules, as an isomer does, and then isn't a form of the same compound.", "r²SCAN+rVV10 puts Cu's and Ag's filled d levels too high, so such a compound's gap is typically 0.6 to 1.1 eV too narrow, and can close."], "caution": "Some of these results are doubtful; see the notes after them.", "structure": {"cell": {"a": 7.529, "b": 6.457, "c": 10.766, "beta": 117.52}, "sites": [["Cu", "4e", 0.0085, 0.0929, 0.1583], ["C", "4e", 0.2134, 0.0156, 0.4648], ["C", "4e", 0.4313, 0.6934, 0.6193], ["N", "4e", 0.0738, 0.1892, 0.9168], ["N", "4e", 0.1214, 0.1497, 0.359], ["N", "4e", 0.1345, 0.2299, 0.0509], ["N", "4e", 0.223, 0.0847, 0.5841], ["H", "4e", 0.33, 0.6835, 0.6656], ["H", "4e", 0.447, 0.1991, 0.3228], ["H", "4e", 0.4925, 0.5408, 0.6186], ["S", "4e", 0.2963, 0.7244, 0.9389]], "relaxed_in": "r²SCAN+rVV10", "starting_structure": "a measured one from the Crystallography Open Database"}, "values": {"sites": {"Cu": {"Vzz_1e21_V_per_m2": 6.75, "asymmetry": 0.63, "Vzz_axis": "at 78° to its shortest bond (to N)", "isotope": "63Cu", "quadrupole_coupling_size_MHz": 35.9, "highest_NQR_line_MHz": 19.1}, "C1": {"Vzz_1e21_V_per_m2": -0.56, "asymmetry": 0.87}, "C2": {"Vzz_1e21_V_per_m2": 3.26, "asymmetry": 0.13}, "N1": {"Vzz_1e21_V_per_m2": 6.68, "asymmetry": 0.68, "isotope": "14N", "quadrupole_coupling_size_MHz": 3.3, "highest_NQR_line_MHz": 3.04}, "N2": {"Vzz_1e21_V_per_m2": 6.28, "asymmetry": 0.76, "isotope": "14N", "quadrupole_coupling_size_MHz": 3.1, "highest_NQR_line_MHz": 2.92}, "N3": {"Vzz_1e21_V_per_m2": 6.51, "asymmetry": 0.92, "isotope": "14N", "quadrupole_coupling_size_MHz": 3.22, "highest_NQR_line_MHz": 3.15}, "N4": {"Vzz_1e21_V_per_m2": -8.57, "asymmetry": 0.58, "isotope": "14N", "quadrupole_coupling_size_MHz": 4.23, "highest_NQR_line_MHz": 3.78}, "H1": {"Vzz_1e21_V_per_m2": 2.77, "asymmetry": 0.04, "isotope": "2H", "quadrupole_coupling_size_MHz": 0.192, "highest_NQR_line_MHz": 0.146}, "H2": {"Vzz_1e21_V_per_m2": 2.8, "asymmetry": 0.04, "isotope": "2H", "quadrupole_coupling_size_MHz": 0.194, "highest_NQR_line_MHz": 0.147}, "H3": {"Vzz_1e21_V_per_m2": 2.83, "asymmetry": 0.05, "isotope": "2H", "quadrupole_coupling_size_MHz": 0.196, "highest_NQR_line_MHz": 0.149}, "S": {"Vzz_1e21_V_per_m2": -21.3, "asymmetry": 0.8, "isotope": "33S", "quadrupole_coupling_size_MHz": 35.8, "highest_NQR_line_MHz": 19.7}}}, "ground_state": {"method": "r²SCAN+rVV10", "program": "dft", "energy_above_hull_meV_per_atom": 314, "magnetic_order": "none"}, "notes_on_the_results": {"notes": ["By Löwdin's projections, Cu's d orbitals hold 9.73 electrons, and dxy + dx²−y² − (dxz + dyz)/2 − dz² is 0.00, with z along the axis of Vzz. These counts move charge from anions to cations, so they compare only between sites with like neighbours, and to about 0.03 electron. A positive imbalance makes Vzz more positive, but uneven p orbitals, which aren't counted, often outweigh it.", "Where the asymmetry is near 1, Vzz's sign and axis say little.", "The remaining notes are on the crystal's structure and ground state.", "Its volume ends 5% smaller than in the measured structure from which it began. The calculation leaves out thermal and zero-point expansion.", "Another structure of this formula, a measured one (COD 8107007) in space group P2_1/c too but with its atoms arranged differently, lies 28 meV per atom below the crystal."]}, "run_times": {"this_property": ["r²SCAN+rVV10 single point with electric field gradients (44 atoms, 80 k-points): 20 s on 16 vCPUs (AMD EPYC).", "r²SCAN+rVV10 single point (44 atoms, 80 k-points): 29 s on 16 vCPUs (AMD EPYC).", "Together these used 13 vCPU-minutes."]}}